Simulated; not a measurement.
{"formula": "Sc8CuC4", "space_group": "I4/m", "property": "plasma frequency and Fermi velocity", "method": {"name": "r²SCAN", "program": "The DFT code and BoltzTraP2 26.3.1", "known_error": "In our tests on 28 metals, its plasma frequencies missed the measured ones by 13% in the median and were mostly too high, most of all in the magnets Fe and FeSn, at 1.7 and 2.6 times the measured."}, "notes": ["BoltzTraP2 interpolated the bands from 350 irreducible k-points. The sums over the Fermi surface are at 300 K, without spin–orbit coupling. The plasma frequency is Drude's, unscreened. All electrons are taken to have one mean free path λ, which isn't calculated. Correlations that make electrons heavier are left out."], "values": {"plasma_frequency_eV": 1.73, "rms_fermi_velocity_1e5_m_per_s": 2.05, "resistivity_times_mean_free_path_1e-16_ohm_m2": 37.4, "lowest_plasma_frequency_eV": 0.84, "highest_plasma_frequency_eV": 2.76, "resistivity_times_mean_free_path_along_best_axis_1e-16_ohm_m2": 16.0, "resistivity_times_mean_free_path_along_worst_axis_1e-16_ohm_m2": 113}, "structure": {"cell": {"a": 11.379, "c": 3.377}, "sites": [["Sc", "8h", 0.0448, 0.3405, 0], ["Sc", "8h", 0.3161, 0.3543, 0], ["Cu", "2a", 0, 0, 0], ["C", "8h", 0.1532, 0.6758, 0]], "relaxed_in": "r²SCAN", "starting_structure": "a calculated one from the Alexandria database"}, "ground_state": {"method": "r²SCAN", "program": "dft", "energy_above_hull_meV_per_atom": 106, "magnetic_order": "none"}, "notes_on_the_results": {"notes": ["The plasma frequency is 0.84 eV in the ab plane and 2.76 along c, with a root mean square of 1.73. On their own k-mesh, these sums have 0.46 states per eV and atom at the Fermi level.", "The resistivity times λ is 113 × 10⁻¹⁶ Ω m² in the ab plane and 16.0 along c, with a harmonic mean of 37.4."]}, "run_times": {"this_property": ["r²SCAN single point with band energies, 5 runs (13 atoms, 192 k-points): from 10 s (bands at 53 k-points) to 19 s (bands at 320 k-points) on 16 vCPUs (AMD EPYC), summing to 75 s.", "BoltzTraP2, band interpolation and Boltzmann transport, 3 runs (13 atoms): from 4 s (9 bands, 53 irreducible k-points) to 4 s (10 bands, 350 irreducible k-points) on 4 vCPUs (AMD EPYC), summing to 12 s.", "Together these used 21 vCPU-minutes."]}}